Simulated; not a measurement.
{"material": "amorphous W₆₃B₃₇", "nominal_atomic_percent": {"B": 37.0, "W": 63.0}, "how_its_cells_were_made": "The learned potential PET-MAD-S 1.6 cooled 6 melts of about 100 atoms (starting temperature 4500 K) at 120 K/ps, with its pressure corrected to DFT's, to 45% of their starting temperature, and then to 300 K in a few ps. VASP, in r²SCAN at one k-point, without spin, then relaxed each glass's atoms and volume at 0 K. So fast a quench leaves more disorder than a real glass has, and the composition may really crystallise or unmix.", "cell": "Number 1 of 6. One cell's values scatter about the glass's.", "atoms_in_the_cell": {"B": 36, "W": 62}, "structure": {"method": "A learned potential's quench, relaxed in r²SCAN by VASP.", "cubic_cell_side_angstrom": 10.675, "positions_angstrom": {"B": [[7.05, 5.51, 10.19], [2.43, 0.94, 2.03], [5.94, 4.24, 9.3], [5.4, 0.25, 7.52], [10.26, 9.1, 5.53], [1.5, 3.94, 7.96], [9.29, 8.72, 0.99], [4.19, 2.03, 8.99], [8.19, 5.91, 7.17], [6.74, 4.75, 3.99], [8.38, 9.0, 8.25], [7.15, 0.72, 3.58], [0.67, 1.92, 4.86], [2.51, 4.62, 1.45], [4.76, 7.74, 7.43], [1.6, 7.28, 2.98], [3.44, 9.23, 4.08], [5.25, 0.69, 9.35], [0.19, 0.71, 8.56], [0.95, 3.66, 0.9], [0.67, 6.39, 4.16], [3.76, 2.84, 4.3], [4.14, 6.18, 7.08], [9.38, 6.96, 1.32], [9.28, 1.55, 8.73], [8.64, 8.36, 6.58], [6.25, 8.38, 4.06], [8.29, 2.07, 7.25], [3.39, 8.71, 0.09], [8.12, 3.56, 3.64], [3.28, 7.63, 3.33], [6.92, 1.69, 1.92], [6.68, 9.87, 2.88], [0.04, 9.69, 1.21], [1.89, 8.4, 7.38], [8.37, 5.87, 8.87]], "W": [[2.72, 5.45, 3.89], [0.52, 7.67, 0.1], [0.55, 5.54, 2.05], [4.77, 8.98, 2.2], [3.18, 7.25, 9.0], [3.75, 4.24, 8.22], [10.25, 5.2, 7.79], [6.49, 10.42, 0.57], [9.28, 10.59, 7.01], [6.52, 8.98, 6.82], [5.07, 9.23, 9.1], [4.42, 7.48, 5.23], [3.02, 6.83, 1.25], [1.62, 8.3, 5.06], [8.7, 5.69, 3.2], [1.64, 5.21, 9.92], [7.29, 0.45, 8.76], [3.58, 0.29, 0.05], [8.49, 1.91, 0.25], [10.64, 4.28, 4.67], [7.14, 6.71, 5.34], [10.43, 2.56, 6.94], [9.36, 5.07, 0.13], [6.17, 6.04, 8.13], [9.74, 6.75, 5.57], [9.84, 2.97, 2.23], [4.92, 4.66, 5.54], [8.74, 0.03, 2.08], [9.56, 10.1, 9.91], [2.16, 1.72, 8.45], [0.28, 0.24, 3.38], [5.48, 6.4, 2.93], [8.03, 4.06, 5.89], [0.72, 1.11, 0.71], [2.13, 3.27, 5.83], [6.97, 0.93, 5.97], [8.24, 9.48, 4.56], [6.11, 2.57, 4.19], [2.11, 9.35, 2.02], [5.74, 2.42, 10.6], [7.15, 4.16, 1.52], [1.94, 6.02, 6.7], [1.86, 2.88, 2.92], [5.66, 7.43, 0.23], [1.74, 9.69, 9.31], [7.52, 7.96, 2.17], [5.29, 10.33, 4.6], [10.53, 8.07, 7.89], [2.69, 0.63, 4.37], [8.16, 7.67, 10.05], [3.62, 9.65, 6.81], [1.15, 0.01, 6.51], [8.08, 3.59, 8.91], [4.58, 1.29, 2.37], [9.06, 1.75, 4.6], [4.11, 1.71, 6.36], [2.98, 2.82, 0.22], [0.12, 2.99, 9.61], [4.53, 5.08, 0.07], [4.53, 3.95, 2.45], [6.05, 2.82, 7.56], [10.26, 8.24, 3.05]]}}, "density": {"method": "The volume that VASP's r²SCAN gave after the learned potential's quench.", "known_error": "Against 31 measured amorphous metals it was 3% high on average, and its root-mean-square error in a change was 9%.", "g_per_cm3": 16.1}, "resistivity": {"method": "Calculated by the Kubo–Greenwood formula, in r²SCAN without spin, by our plane-wave PAW DFT code, at 500 eV on a shifted 3×3×3 mesh. The formula's delta function is broadened to a half-width of 0.1 eV at 1/e of its height. The conductivity is averaged over the axes. The structure is VASP's relaxed one, with no thermal motion, so the temperature enters only by the Fermi function. Spin–orbit coupling, localisation beyond the cell, and a real sample's impurities, voids and surfaces are left out.", "known_error": "It narrowly missed our bar on 93 measured amorphous metals with under 40% of Mn, Fe and Co. It was about 10% low on average, and the root-mean-square error of the logarithm was 26% (32% among films), against 53% for one constant. By a split made afterwards, the 71 that are based on transition metals give 21% against 28%, with 83% of clearly different pairs in the right order, where our bar is 85%. All ten that measure over 300 µΩ cm came out at 0.4 to 0.7 of that. Only one of the 93 held nitrogen, and none was a boride or phosphide of an early transition metal.", "cautions": ["Some of these results are doubtful; see the notes after them."], "at_300_k_microohm_cm": 168.0, "at_other_broadenings_microohm_cm": {"0.05 eV": 189.0, "0.2 eV": 162.0, "0.4 eV": 154.0}, "notes_on_the_results": {"cautions": ["In this cell, the program found no broadening at which the conductivity is level at 300 K.", "Among the checked alloys that were calculated at 100 to 200 µΩ cm, one constant did as well as this method (22%), so a small difference from another such alloy may not be real."]}}, "density_of_states": {"method": "Our sums over the same levels, in r²SCAN without spin, by our plane-wave PAW DFT code, each broadened by exp(−x²/s²) with s = 0.15 eV, and counting both spins.", "known_error": "It wasn't checked against measurements. A measured Sommerfeld coefficient is larger than the bare one, by the electrons' coupling to vibrations and spins.", "at_the_fermi_level_per_ev_and_atom": 0.4}, "run_times": ["r²SCAN ground state and Kubo–Greenwood sums in our DFT code (98 atoms): 116 s on 16 vCPUs (AMD EPYC)."]}